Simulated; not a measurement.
{"formula": "ThAu2", "space_group": "P6/mmm", "property": "surface energy and work function", "of": {"face": "(1 0 -1 0)", "terminations": ["half a plane of Au, with Th at 1.38 Å beneath it as cut", "half a plane of Au, with Au at 1.38 Å beneath it as cut"]}, "method": {"name": "r²SCAN on a slab", "program": "dft", "known_error": "In our r²SCAN tests, work functions were 0.2 eV too low on average and up to 0.7 (37 faces of 16 crystals), and five elements' mean surface energies within 21% of measurement; compounds' are untested."}, "notes": ["The slab was started in the crystal's magnetic order, and no other was tried at the face.", "The surface stress is rough: in our test on one face of a metal, it went from 0.8 to 1.9 N/m with the mesh and the thickness.", "The cut leaves half of one plane on each side, and a face that ends in a whole plane can have very different values.", "The cut breaks 30.3 Th–Au (3.25 Å) and 9.1 Au–Au (2.76 Å) bonds per nm², for the two new faces together.", "The slab's two sides differ, so its energy and stress are their means, and any pair of numbers is in the order of the terminations.", "The slab is bare and stoichiometric. A learned potential (PET-OMat) chose its cut and starting positions, from which r²SCAN relaxed it, with its middle held. A reconstruction may have been missed, and no other thickness was tried.", "The values leave out spin–orbit coupling."], "values": {"mean_surface_energy_J_per_m2": 1.48, "work_function_eV": [3.91, 4.38], "mean_tensile_surface_stress_averaged_over_directions_N_per_m": 0.9, "outer_atoms_move_out_from_slab_middle_A": [{"Au": -0.09}, {"Au": -0.39}]}, "structure": {"cell": {"a": 4.78, "c": 3.449}, "sites": [["Th", "1a", 0, 0, 0], ["Au", "2d", "1/3", "2/3", 0.5]], "relaxed_in": "r²SCAN", "starting_structure": "a measured one from the Crystallography Open Database", "slab": {"atoms": 24, "thickness_A": 16.6, "surface_cell": {"a": 3.45, "b": 9.56, "gamma": 90.0}}}, "ground_state": {"method": "r²SCAN", "program": "dft", "energy_above_hull_meV_per_atom": 0, "magnetic_order": "none"}, "notes_on_the_results": {"notes": ["Another cut of this face gives 1.55 J/m², as the mean of its two sides.", "Another cut of this face gives 1.55 J/m²."]}, "run_times": {"this_property": ["The learned potential PET-OMat, first guess at the structure, which DFT may not use (3 atoms): 7 s on 4 vCPUs (Intel Xeon).", "The learned potential PET-OMat, screening and relaxations of candidate slabs, 3 runs (at most 96 atoms): from 19 s (1 face) to 88 s (12 faces) on 16 vCPUs, summing to 2.1 min.", "r²SCAN relaxation in a fixed cell, 6 runs (spin-polarised, cell with vacuum): from 36 s (12 atoms, 64 k-points, 5 steps) to 3.9 min (24 atoms, 44 k-points, 5 steps) on 16 vCPUs, summing to 8.9 min.", "r²SCAN single point, 5 runs (spin-polarised, cell with vacuum): from 32 s (12 atoms, 144 k-points) to 8.8 min (24 atoms, 96 k-points) on 16 vCPUs (Intel Xeon), summing to 15 min.", "r²SCAN single point, 5 runs (spin-polarised): from 42 s (3 atoms, 2,736 k-points) to 9.7 min (6 atoms, 1,596 k-points) on 4 vCPUs (Intel Xeon), summing to 25 min.", "r²SCAN single point (24 atoms, 84 k-points, spin-polarised, cell with vacuum): 5 s on one H100 GPU.", "Together these used 8.7 vCPU-hours and 5 s of an H100.", "These runs were for 6 cuts of its faces together."]}}